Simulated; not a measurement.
{"formula": "BiTaO4", "space_group": "Pnna", "property": "the gap and the moments in HISS, a hybrid with two range separations", "method": {"name": "a middle-range hybrid, starting from the crystal as relaxed in r²SCAN", "program": "dft", "run_in": "HISS", "in_general": "HISS has exact exchange only at middle range (Lucero et al., 2012). Spin–orbit coupling and zero-point motion are left out. Allowing for those, in our tests it usually beat HSE06 in main-group semiconductors above 1.5 eV (tetrahedral ones mostly within 0.3), copper and silver halides, and wide-gap ionic crystals, though there it stays too narrow. Narrower gaps were too wide, and transition-metal oxides' by up to 3 eV. The DFT code gives the levels and the moments, and our own scripts find the band edges among them.", "caveats": ["Spin–orbit coupling, which is left out, may narrow this gap. In our tests on 266 insulators with bismuth, pooled over methods from PBE and r²SCAN to hybrids and G₀W₀, it took 0.45 eV off the gap in the median, and up to 1.7.", "The authors of HISS fitted its three parameters partly to the band gaps of a small set of solids, and this crystal may have been among them."]}, "notes": ["The DFT code calculated the crystal as relaxed in r²SCAN, with no atom moved, in HISS, which has exact exchange only at middle range, on PBE: at most 36%, where two electrons are 0.8 Å apart, and none where they meet or are far apart."], "structure": {"cell": {"a": 5.66, "b": 11.8, "c": 4.984}, "sites": [["Bi", "4c", 0.25, 0, 0.2209], ["Ta", "4d", 0.6363, 0.25, 0.25], ["O", "8e", 0.0848, 0.0977, 0.9123], ["O", "8e", 0.1435, 0.6959, 0.0059]], "relaxed_in": "r²SCAN", "starting_structure": "a measured one from the Crystallography Open Database"}, "values": {"band_gap_by_HISS_in_eV": 5.09, "excess_of_the_least_direct_gap_over_the_band_gap_by_HISS_in_eV": 0.06}, "notes_on_the_results": {"notes": ["Band gap (HISS): 5.09 eV, indirect, from a point near k = (0, 0, 0.33) to a point near k = (0.19, 0, 0). The least direct gap is 5.15 eV, at Γ. Spin–orbit coupling, which is left out, may narrow this gap. In our tests on 266 insulators with bismuth, pooled over methods from PBE and r²SCAN to hybrids and G₀W₀, it took 0.45 eV off the gap in the median, and up to 1.7. r²SCAN's own gap is 3.54 eV, from Γ to a point near k = (0.19, 0, 0), and its least direct gap is 3.57 eV. Here k is in the reciprocal axes of the conventional cell."]}, "run_times": {"this_calculation": ["HISS single point with band energies (24 atoms, 18 k-points, bands at 7 k-points): 2.5 min on 16 vCPUs (AMD EPYC)."]}}